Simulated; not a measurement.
{"formula": "Pd5ZnIn2", "space_group": "Pbam", "property": "optical response and colour of a metal", "method": {"name": "r²SCAN", "program": "dft", "known_error": "In our tests on 21 metals, its reflectance near 633 nm missed the measured one by 4 percentage points in the median, but by 19 to 28 in copper, TiN and AuAl₂, and in an earlier test by 38 in VN."}, "notes": ["The spectrum is that of independent particles, without local fields or spin–orbit coupling. The free electrons' damping isn't calculated, but taken as 0.1 eV. The transitions between bands are smeared by 0.1 eV, and their lifetimes, which would smooth peaks and dips, are left out.", "A reflectance is a flat surface's at normal incidence, and the colour is that of its mirror reflection in daylight. They and ε are means over polarisations. The film is free-standing and has that mean ε, and the sunlight is AM1.5G. The sphere is far smaller than the wavelength, and a value for a range is a mean over photon energy.", "The lowest plasmon is taken as the first energy at which ε₁ rises through zero with an ε₂ under 2, or under 5 if that zero is sharp."], "structure": {"cell": {"a": 5.576, "b": 10.971, "c": 4.143}, "sites": [["Pd", "2a", 0, 0, 0], ["Pd", "4g", 0.0622, 0.2594, 0], ["Pd", "4h", 0.1919, 0.606, 0.5], ["Zn", "2c", 0, 0.5, 0], ["In", "4h", 0.1842, 0.86, 0.5]], "relaxed_in": "r²SCAN", "starting_structure": "a calculated one from the Alexandria database"}, "values": {"unscreened_plasma_energy_of_free_electrons_eV": 4.11, "least_unscreened_plasma_energy_over_polarisations_eV": 3.88, "polarisation_of_plasmon_and_onset": "along b", "lowest_plasmon_eV": null, "interband_onset_eV": null, "reflectance_percent": {"450 nm": 54, "550 nm": 62, "633 nm": 67, "650 nm": 69}, "permittivity_at_633_nm": {"ε1": -11, "ε2": 16}, "interband_ε2": {"0.5 eV": 51, "0.75 eV": 62, "1 eV": 61, "1.25 eV": 48, "1.5 eV": 35, "2 eV": 15, "3 eV": 9.0, "5 eV": 5.7}, "plasmonic_quality_−ε1/ε2_at_633_nm": 0.72, "colour_CIELAB": {"L*": 83, "a*": 1, "b*": 8, "C*": 8}, "sunlight_absorbed_by_an_opaque_piece_percent": 33, "daylight_through_a_10_nm_film_percent": 29, "width_of_hyperbolic_range_eV": 0.0, "absorption_of_a_small_sphere_in_water_um2_per_um3": {"400 to 700 nm": 22, "700 to 1350 nm": 3.3}, "mean_interband_ε2_from_800_to_2500_nm": 52}, "ground_state": {"method": "r²SCAN", "program": "dft", "energy_above_hull_meV_per_atom": 0, "magnetic_order": "none"}, "notes_on_the_results": {"notes": ["The free electrons' plasma energy is 4.11 eV (4.0 along a, 4.5 along b and 3.9 along c). The plasmon is given for light polarised along b, where the crystal conducts best. That polarisation's ε₁ first rises through zero at 0.67 eV, but with an ε₂ of 65 that is too damped to count as a plasmon. That polarisation has no plasmon up to 24 eV.", "Up to 8 eV, the mean ε₂ of the transitions between bands has a local peak of 66 at 0.9 eV. For light polarised along b, the ε₂ of the transitions between bands is already over 1 at 0.3 eV, the lowest energy that is looked at, so no onset is given.", "At 633 nm, depending on the polarisation, it reflects 63% along a, 72% along b and 67% along c, a contrast of 8 points by the unrounded values.", "The absorption of a small sphere of it in water has no strong, clear peak between 0.5 and 5 eV, but rises to 70 μm² per μm³ by 5 eV. The sphere's plasmon needs ε₁ near −3.5 and a small ε₂.", "From 7.04 eV to 8 eV, the highest that is looked at, ε₁ is negative for one polarisation and positive for another, and that is the widest of several such stretches. But to count as hyperbolic it has to be larger in size than ε₂ in both, and no such range is 0.05 eV wide. Within that stretch it comes nearest at 7.44 eV, where ε is −0.19 + 4.1i along a, −0.14 + 4.3i along b and 0.14 + 4.1i along c."]}, "run_times": {"this_property": ["r²SCAN single point with independent-particle optics (16 atoms, 240 k-points, 120-point k-mesh for the optics, 257 bands, k·p interpolation between the k-points): 3.4 min on 4 vCPUs (AMD EPYC)."]}}